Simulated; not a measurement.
{"formula": "ScPoBr", "space_group": "Pmmn", "property": "refractive index and optical absorption", "method": {"name": "r²SCAN+rVV10 by independent particles, moved to HSE06's gap, without excitons, local fields, phonons or spin–orbit coupling", "program": "dft", "known_error": "In our tests on 54 crystals with direct gaps over 1.2 eV, it missed the refractive index measured below the gap by 3% on average, while Abbe numbers were about a quarter too high, and absorption near the edge was often only half the measured."}, "notes": ["Local fields would lower the index and the absorption most for light polarised perpendicular to its layers. In our tests on four layered semiconductors, that index less the one within the layers was 0.2 to 0.6 too high, so a large birefringence may be half the real one, and a small one many times too small or of the wrong sign. If p, d or f levels of Po form a band edge, spin–orbit coupling mixes them, which can brighten a weak or forbidden transition, though not one that parity forbids, and can shrink the spread between polarisations.", "The onsets share the error of HSE06's gap. We have no test against measurement on compounds of Po or At, and in our tests on 56 of Tl, Pb or Bi, HSE06 without spin–orbit coupling missed the measured gap by 0.5 eV on average, and was usually too wide.", "The remaining notes are on the crystal's structure and ground state.", "Nearly all the compounds of Po from which the hull is built are copies of like elements' compounds, so a missing competing phase is likelier than usual.", "The ground state's two gaps alone don't show whether spin–orbit coupling has inverted the bands.", "Without spin–orbit coupling, the gap in r²SCAN+rVV10 of a compound of Pb, Bi or Po can be far wider than the real one, as it is in PbTe and Bi₂Te₃.", "With spin–orbit coupling a gap in r²SCAN+rVV10 is usually too narrow, unless the bands are inverted, so it needn't be nearer the real one than the gap without."], "caution": "Some of these results are doubtful; see the notes after them.", "values": {"refractive_index_at_long_wavelengths": 2.86, "electronic_permittivity": 8.2, "refractive_index_at_589_nm": 3.46, "refractive_index_at_589_nm_by_polarisation": {"along a": 3.66, "along b": 3.82, "along c": 2.86}, "birefringence_at_long_wavelengths": 0.606, "birefringence_at_589_nm": 0.965, "abbe_number": null, "onset_of_direct_absorption_at_1_per_μm_eV": 1.38, "onset_above_band_gap_eV": 0.6, "onset_of_direct_absorption_at_10_per_μm_eV": 2.16, "direct_absorption_at_589_nm_per_μm": 8.2, "efficiency_of_an_ideal_solar_cell_0.5_μm_thick_by_direct_absorption_percent": 15.4}, "structure": {"origin_choice": 2, "cell": {"a": 3.989, "b": 5.972, "c": 7.976}, "sites": [["Sc", "2a", 0.25, 0.25, 0.1394], ["Po", "2b", 0.25, 0.75, 0.1406], ["Br", "2b", 0.25, 0.75, 0.6371]], "relaxed_in": "r²SCAN+rVV10", "starting_structure": "a guess, made by putting other elements into another crystal's structure, with its cell estimated from like compounds, by learned potentials and a fit to DFT's volumes"}, "ground_state": {"method": "r²SCAN+rVV10", "program": "dft", "energy_above_hull_meV_per_atom": 32, "magnetic_order": "none"}, "notes_on_the_results": {"notes": ["Every transition is moved up by 0.42 eV, which makes the least direct gap 1.01 eV, as in HSE06. The band gap in HSE06 is 0.78 eV, and without phonons nothing is absorbed between the two.", "The transition across r²SCAN+rVV10's least direct gap, at Γ, is forbidden or nearly so: its Kane energy 2|p|²/m is under 0.01 eV. The first transition at that point whose mean Kane energy is 1 eV or more lies 0.44 eV higher.", "Direct absorption that is under 1 per μm, but can still matter in a thick piece, begins at the least direct gap of 1.01 eV.", "Some polarisation reaches 1 per μm at 1.36 eV, and at 2.13 eV all of them do, a spread of 0.78 eV. By axis, it is first reached at 1.36 eV along a, 1.39 eV along b and 2.13 eV along c.", "Up to 8 eV, the mean ε₂, smoothed by 0.1 eV, has peaks of 9.0 at 2.8 eV, 7.6 at 4.2 eV and 5.4 at 7.6 eV.", "Light of 589 nm lies above the direct gap, so the index there is the real part of a complex one, which we haven't tested and which can change fast with the wavelength. The mean index rises by 0.0868 from 656 to 486 nm, for an Abbe number of 28.5, which doesn't count, since the crystal absorbs at or near those wavelengths.", "Sunlight (AM1.5G) offers 55.8 mA/cm² above the band gap of 0.78 eV, of which a film 500 nm thick on a mirror, with no reflection at its front, absorbs 34.5 by direct transitions. With only the radiative loss of a perfect absorber with that gap, a film's efficiency would be 15.4%.", "Spin–orbit coupling, which is left out, narrows the least direct gap by 0.40 eV, and may move the onsets by as much. The absorption at 589 nm could then be much stronger. A solar cell's efficiency could be far from this one.", "Spin–orbit coupling may invert these bands, which would make this spectrum's edge false."]}, "run_times": {"this_property": ["HSE06 single point with band energies (6 atoms, 108 k-points, bands at 4 k-points): 27 s on 16 vCPUs (Intel Xeon).", "r²SCAN+rVV10 single point with independent-particle optics, 2 runs (6 atoms, 200 k-points): 20 s (1 k-point for the optics, 21 empty bands) and 3.7 min (44 empty bands, k·p interpolation between the k-points) on 4 vCPUs (Intel Xeon).", "Together these used 23 vCPU-minutes."]}}